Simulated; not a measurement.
{"formula": "Ce2Ir5B4", "space_group": "Fmmm", "property": "Mössbauer parameters", "of": {"nucleus": "193Ir"}, "method": {"name": "r²SCAN", "program": "dft", "known_error": "These runs use the DFT code's usual PAW data, as the ground state did."}, "notes": ["The hyperfine field rests on the calculated magnetic order, leaves out its orbital and dipolar parts, which can be as large, and isn't given as a value. It has hardly been tested at this nucleus, and may be several times off.", "Spin–orbit coupling is left out, which can move the gradients at and beside Ce and Ir. In our tests it moved some heavy elements' by next to nothing, and Bi's in Bi₂Se₃ by over half.", "The gradients are those of the magnetic state, whose order, uneven filling of the orbitals or slight distortion can give a site a gradient or an asymmetry that the structure's symmetry forbids.", "The remaining notes are on the crystal's structure and ground state.", "r²SCAN leaves the 4f electron of trivalent Ce at the Fermi level, which can make an insulator a metal. A partly filled 4f shell has several states in r²SCAN, and a calculation can end in one that is up to 0.1 eV per atom above the lowest.", "r²SCAN can give a metal moments that are too large, or that the real one lacks, and can choose the wrong order."], "structure": {"cell": {"a": 5.523, "b": 9.952, "c": 11.325}, "sites": [["Ce", "8i", 0, 0, 0.3614], ["Ir", "4a", 0, 0, 0], ["Ir", "8e", 0.25, 0.25, 0], ["Ir", "8f", 0.25, 0.25, 0.25], ["B", "16m", 0, 0.1586, 0.1317]], "relaxed_in": "r²SCAN", "starting_structure": "a calculated one from the Alexandria database"}, "values": {"sites": {"Ir1": {"isomer_shift_mm_per_s": 0.4, "quadrupole_splitting_mm_per_s": -3.64, "Vzz_1e21_V_per_m2": -22.5, "asymmetry": 0.54, "Vzz_axis": "along c", "contact_hyperfine_field_T": null}, "Ir2": {"isomer_shift_mm_per_s": -0.25, "quadrupole_splitting_mm_per_s": 2.11, "Vzz_1e21_V_per_m2": 13.6, "asymmetry": 0.21, "Vzz_axis": "along b", "contact_hyperfine_field_T": null}, "Ir3": {"isomer_shift_mm_per_s": 0.85, "quadrupole_splitting_mm_per_s": 1.46, "Vzz_1e21_V_per_m2": 9.3, "asymmetry": 0.35, "Vzz_axis": "along b", "contact_hyperfine_field_T": null}}, "mean_isomer_shift_mm_per_s": 0.32}, "ground_state": {"method": "r²SCAN", "program": "dft", "energy_above_hull_meV_per_atom": 0, "magnetic_order": "ferromagnetic"}, "notes_on_the_results": {"notes": ["The parameters are for atoms at rest. Velocities are for the γ ray of 73 keV. The splitting has the sign of eQVzz, for the ground level's tabulated quadrupole moment Q of +751 mb (Stone, IAEA, INDC(NDS)-0833, 2021). A site's number counts its element's sites in the structure's order.", "At Ir1 the calculation gives a contact hyperfine field of −3.6 T, counted as positive along the crystal's net spin moment.", "At Ir2 the calculation gives a contact hyperfine field of −2.9 T, counted as positive along the crystal's net spin moment.", "At Ir3 the calculation gives a contact hyperfine field of −4.6 T, counted as positive along the crystal's net spin moment.", "By Löwdin's projections in the DFT code, Ir1's d orbitals hold 7.80 electrons, and dxy + dx²−y² − (dxz + dyz)/2 − dz² is +0.02, with z along the axis of Vzz; Ir2's d orbitals hold 7.83 electrons, and dxy + dx²−y² − (dxz + dyz)/2 − dz² is −0.11, with z along the axis of Vzz; Ir3's d orbitals hold 7.78 electrons, and dxy + dx²−y² − (dxz + dyz)/2 − dz² is −0.31, with z along the axis of Vzz. These counts move charge from anions to cations, so they compare only between sites with like neighbours, and to about 0.03 electron. A positive imbalance makes Vzz more positive, but uneven p orbitals, which aren't counted, often outweigh it.", "The isomer shift is against Ir metal, from the density at the nucleus by a straight line that is fitted to the measured shifts of 7 sites. So few sites make the known error itself unsure, and five of them are complex ions, which we calculated in salts of our own choice."]}, "run_times": {"this_property": ["r²SCAN single point with electric field gradients (11 atoms, 1,372 k-points, spin-polarised): 79 s on 16 vCPUs (Intel Xeon).", "r²SCAN single point with electric field gradients on a coarser k-mesh as a check (11 atoms, 640 k-points, spin-polarised): 2.1 min on 4 vCPUs (Intel Xeon).", "r²SCAN single point (11 atoms, 768 k-points, spin-polarised): 70 s on 16 vCPUs (Intel Xeon).", "Together these used 48 vCPU-minutes."]}}